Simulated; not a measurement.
{"formula": "Rb3H3P2O8", "space_group": "C2/m", "property": "lattice thermal conductivity", "of": {"temperature_K": 300}, "method": {"name": "harmonic phonons by finite displacements in r²SCAN", "program": "Our DFT code for the forces and phonopy 4.13 for the interpolation, with our own scripts for the force constants and sums", "known_error": "In our tests of r²SCAN, 11 of 136 crystals with a measured structure had an imaginary mode, and in 7 crystals whose lowest mode was at 20i to 73i cm⁻¹, VASP's lay within 9 cm⁻¹ of it."}, "notes": ["Wavevectors q are in the reciprocal axes of the conventional cell.", "The remaining notes are on the crystal's structure and ground state.", "The gap in r²SCAN is typically 20 to 30% too narrow, by our tests."], "caution": "Some of these results are doubtful; see the notes after them.", "structure": {"cell": {"a": 10.696, "b": 6.048, "c": 7.448, "beta": 108.81}, "sites": [["Rb", "2a", 0, 0, 0], ["Rb", "4i", 0.2361, 0, 0.6398], ["H", "2b", 0, 0.5, 0], ["H", "4h", 0, 0.2888, 0.5], ["P", "4i", 0.4022, 0, 0.2383], ["O", "4i", 0.2683, 0, 0.2642], ["O", "4i", 0.3952, 0, 0.0273], ["O", "8j", 0.0155, 0.291, 0.668]], "relaxed_in": "r²SCAN", "starting_structure": "a calculated one from the Open Quantum Materials Database"}, "values": {"conductivity_W_per_m_K": null}, "ground_state": {"method": "r²SCAN", "program": "our DFT code", "energy_above_hull_meV_per_atom": 0, "magnetic_order": "none"}, "notes_on_the_results": {"notes": ["No conductivity was calculated, since the Boltzmann equation needs every phonon to be real.", "There are imaginary modes at 6 of the 6 wavevectors that were calculated. The lowest calculated mode is 874i cm⁻¹ at q = (1, 0, 1/2). It has 76% of its kinetic energy on H and 15% on P. H moves furthest. So the crystal would distort at 0 K, unless zero-point motion prevents it. Heat can make such a structure stable, which harmonic phonons can't show."]}, "run_times": {"this_property": ["Our DFT code, r²SCAN single point, 35 runs (16 atoms, 4×4×4 k-mesh): 15 to 38 s each on 4 vCPUs (Intel Xeon), summing to 16 min.", "Our DFT code, r²SCAN single point, 98 runs (32 atoms, 32 k-points): 5 to 27 s each on 16 vCPUs, summing to 23 min.", "Our DFT code, r²SCAN DFPT permittivity and Born charges with their ground state (16 atoms, 45 k-points, further k-points of its own for the field's response): 9 s on 16 vCPUs (Intel Xeon).", "phonopy, phonon spectrum and thermal properties from given force constants (16 atoms): 24 s on 4 vCPUs (Intel Xeon).", "phonopy, phonon density of states from given force constants (16 atoms): 10 s on 4 vCPUs (Intel Xeon).", "Together these used 7.3 vCPU-hours."]}}